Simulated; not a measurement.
{"formula": "Na3MoO4F", "space_group": "Pnma", "property": "electronic permittivity and Born charges", "method": {"name": "HSE06 perturbation theory, with the ions held, on the structure from r²SCAN", "program": "dft", "known_error": "In our tests of HSE06 on 19 crystals without moments, the electronic permittivity was typically 2% from the measured one, and at worst 35% too low."}, "notes": ["The indices and the reflectance, at normal incidence, hold well below the gap and above the vibrations, and the polarisability is by Clausius and Mossotti's relation. A single permittivity is a mean over directions, and the single index and the reflectance follow from the mean electronic permittivity. The principal indices are listed lowest first, and the birefringence is their spread.", "Tensors have x along a and y in the plane of a and b, and a Born tensor is that of the atom at its site's listed position, with a row for each direction of the field. An element's sites are numbered in the structure's order.", "The structure's stability wasn't tested in HSE06.", "The remaining notes are on the crystal's structure and ground state.", "In a wide-gap oxide of Ti, V, Nb, Ta, Mo or W, the gap in r²SCAN is typically 0 to 15% below the measured edge of absorption, by our tests."], "structure": {"cell": {"a": 5.544, "b": 7.48, "c": 12.807}, "sites": [["Na", "4c", 0.2259, 0.25, 0.1074], ["Na", "8d", 0.2251, 0.54, 0.8204], ["Mo", "4c", 0.2087, 0.25, 0.5844], ["O", "4c", 0.3228, 0.25, 0.4558], ["O", "4c", 0.3883, 0.25, 0.9201], ["O", "8d", 0.189, 0.5573, 0.1508], ["F", "4c", 0.0044, 0.25, 0.268]], "relaxed_in": "r²SCAN", "starting_structure": "a calculated one from the Materials Project"}, "values": {"electronic_permittivity": 2.36, "refractive_index": 1.54, "principal_refractive_indices": [1.533, 1.534, 1.544], "birefringence": 0.011, "reflectance_below_the_gap": 0.045, "electronic_polarisability_Å3_per_formula_unit": 9.9, "electronic_permittivity_tensor": [[2.39, 0, 0], [0, 2.35, 0], [0, 0, 2.35]], "born_charges_e": [{"site": "Na1", "mean": 1.17, "tensor": [[1.11, 0, -0.09], [0, 1.31, 0], [0.1, 0, 1.09]]}, {"site": "Na2", "mean": 1.17, "tensor": [[1.09, -0.07, 0.12], [0.04, 1.15, 0.1], [-0.09, 0.11, 1.25]]}, {"site": "Mo", "mean": 3.32, "tensor": [[3.53, 0, 0.05], [0, 3.2, 0], [-0.01, 0, 3.25]]}, {"site": "O1", "mean": -1.41, "tensor": [[-1.08, 0, 0.66], [0, -0.8, 0], [0.62, 0, -2.36]]}, {"site": "O2", "mean": -1.39, "tensor": [[-2.7, 0, 0.06], [0, -0.73, 0], [0.06, 0, -0.74]]}, {"site": "O3", "mean": -1.4, "tensor": [[-1.02, -0.49, 0.34], [-0.5, -1.98, 0.7], [0.27, 0.69, -1.22]]}, {"site": "F", "mean": -1.22, "tensor": [[-1.01, 0, 0], [0, -1.33, 0], [0, 0, -1.32]]}]}, "ground_state": {"method": "r²SCAN", "program": "dft", "energy_above_hull_meV_per_atom": 15, "magnetic_order": "none"}, "run_times": {"this_property": ["HSE06 single point (36 atoms, 6 k-points): 16 s on 16 vCPUs (Intel Xeon).", "HSE06 DFPT permittivity and Born charges with their ground state (36 atoms, 6 k-points, further k-points of its own for the field's response): 4.3 min on 16 vCPUs (Intel Xeon).", "Together these used 73 vCPU-minutes."]}}